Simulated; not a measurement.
{"formula": "Ca11Al14O32", "space_group": "C2", "property": "second-order optical susceptibility", "method": {"name": "r²SCAN perturbation theory to third order, for the electrons at low frequency with the ions held", "program": "The DFT code for the response for the crystal's structure, with our own scripts for the figures over directions", "known_error": "In our tests on 17 crystals with gaps over 1.5 eV in r²SCAN, a main entry was typically 15% from the one measured with infrared light and at worst 3 times it, in NaNO₂, and small entries were far rougher."}, "notes": ["The response has local fields but no excitons, and keeps r²SCAN's own gap, which is about 3.8 eV on its k-mesh, though a mesh can miss the band edges.", "d is half of χ⁽²⁾, in Voigt's notation with x along a, y along b and z normal to both. Symmetry, and Kleinman's at low frequency, gives the entries that aren't listed, and all change sign in the inverted crystal.", "A powder's d is Kurtz and Perry's root mean square over orientations, which ignores phase matching. The largest d is a size, without its sign.", "Miller's ratio is the powder's d over the cube of the mean linear susceptibility.", "The remaining notes are on the crystal's structure and ground state.", "The gap in r²SCAN is typically 20 to 30% too narrow, by our tests."], "values": {"powder_d_pm_per_V": 0.23, "largest_d_with_pump_and_harmonic_polarised_alike_pm_per_V": 0.38, "light_polarised_for_that_d": "along b", "d_pm_per_V": {"d22": 0.38, "d16": -0.22, "d23": -0.14, "d14": -0.12}, "refractive_indices_for_light_polarised": {"at θ = 79° from z and φ = 180° from x": 1.594, "at θ = 11° from z and φ = 0° from x": 1.604, "along b": 1.605}, "miller_ratio_pm_per_V": 0.06}, "structure": {"cell": {"a": 16.972, "b": 11.986, "c": 11.945, "beta": 134.74}, "sites": [["Ca", "2a", 0, 0, 0], ["Ca", "2a", 0, 0.4742, 0], ["Ca", "2b", 0, 0.7275, 0.5], ["Ca", "4c", 0.1124, 0.8637, 0.8609], ["Ca", "4c", 0.1338, 0.3558, 0.3882], ["Ca", "4c", 0.2477, 0.1111, 0.6321], ["Ca", "4c", 0.2499, 0.6098, 0.8871], ["Al", "2a", 0, 0.7359, 0], ["Al", "2b", 0, 0.9886, 0.5], ["Al", "4c", 0.017, 0.5936, 0.2498], ["Al", "4c", 0.0176, 0.1269, 0.2868], ["Al", "4c", 0.1255, 0.3592, 0.8735], ["Al", "4c", 0.2263, 0.8772, 0.2124], ["Al", "4c", 0.2325, 0.8434, 0.7496], ["Al", "4c", 0.2492, 0.6098, 0.6251], ["O", "4c", 0.0325, 0.2602, 0.7382], ["O", "4c", 0.0434, 0.4652, 0.8492], ["O", "4c", 0.0556, 0.6449, 0.1548], ["O", "4c", 0.0622, 0.0582, 0.4525], ["O", "4c", 0.0644, 0.6787, 0.748], ["O", "4c", 0.0683, 0.0458, 0.8844], ["O", "4c", 0.0948, 0.8274, 0.034], ["O", "4c", 0.1008, 0.8968, 0.6555], ["O", "4c", 0.1475, 0.5534, 0.436], ["O", "4c", 0.1497, 0.1633, 0.3613], ["O", "4c", 0.1805, 0.4235, 0.2456], ["O", "4c", 0.1918, 0.0145, 0.2232], ["O", "4c", 0.1926, 0.7106, 0.6571], ["O", "4c", 0.2148, 0.4128, 0.8607], ["O", "4c", 0.2174, 0.3052, 0.0659], ["O", "4c", 0.2189, 0.2957, 0.6302]], "relaxed_in": "r²SCAN", "starting_structure": "a calculated one from the Materials Project"}, "ground_state": {"method": "r²SCAN", "program": "dft", "energy_above_hull_meV_per_atom": 14, "magnetic_order": "none"}, "notes_on_the_results": {"notes": ["The structure was relaxed with older ones."]}, "run_times": {"this_property": ["r²SCAN DFPT Raman tensors and χ⁽²⁾ with their ground state (57 atoms, 2×2×2 k-mesh, further k-points of its own for the field's response): 7.9 min on 16 vCPUs (Intel Xeon)."]}}